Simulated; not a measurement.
{"formula": "LuWO4", "space_group": "P2/c", "property": "band gap", "method": {"name": "HSE06, without phonons or spin–orbit coupling", "program": "dft", "known_error": "In our one test on a magnet of a 4d or 5d metal HSE06's gap was about 2 eV wider than the measured one, and in 44 magnetic insulators of 3d metals it missed by 0.7 eV on average."}, "notes": ["Those differ slightly, which adds to the error of any difference between the runs, and can by itself fail a check.", "Spin–orbit coupling, which is left out, may change this gap.", "An atomic sphere holds only a third to three quarters of a 4d or 5d ion's spin.", "Coordinates of k are in the reciprocal axes of the conventional cell.", "The remaining notes are on the crystal's structure and ground state.", "The gap in r²SCAN+U may be too narrow, but a U on Mo or W can also open a gap in a crystal that is really a metal.", "The magnetic orders were compared without spin–orbit coupling, which is strong on W, and can change which is lowest.", "r²SCAN+U can choose the wrong magnetic order, or give one to a crystal that really has none.", "A U can give moments to a compound with one d electron that really has none, as it does the metal SrVO₃, and VO₂, whose ions really pair."], "caution": "Some of these results are doubtful; see the notes after them.", "structure": {"cell": {"a": 5.07, "b": 5.38, "c": 5.214, "beta": 96.29}, "sites": [["Lu", "2e", 0, 0.2348, 0.25], ["W", "2f", 0.5, 0.6978, 0.25], ["O", "4g", 0.2422, 0.0838, 0.6012], ["O", "4g", 0.2625, 0.4353, 0.9851]], "relaxed_in": "r²SCAN+U (U = 3 eV on W)", "starting_structure": "a calculated one from the Materials Project"}, "values": {"band_gap_eV": 1.54, "gap_type": "indirect", "valence_top_at": "zone-boundary point k = (0, 0.5, 0.5)", "conduction_bottom_at": "Γ", "least_direct_gap_eV": 1.65, "least_direct_gap_at": "zone-boundary point k = (0, 0.5, 0.5)", "band_gap_with_spin_orbit_eV": null, "sizes_of_the_largest_moments_within_atomic_spheres_μB": {"W": 0.38}}, "ground_state": {"method": "r²SCAN+U", "program": "dft", "energy_above_hull_meV_per_atom": 9, "band_gap_eV": 1.54, "band_gap_with_spin_orbit_eV": 1.53, "magnetic_order": "antiferromagnetic"}, "notes_on_the_results": {"notes": ["HSE06 can hold up moments and open a false gap in a compound of a 4d or 5d metal that is really a metal, as many ruthenates and molybdates are.", "HSE06 with spin–orbit coupling isn't set up here for magnets. The change that the coupling makes in r²SCAN+U would leave a gap of 1.53 eV, but what it does to this partly filled shell there needn't hold in HSE06.", "The remaining notes are on the crystal's structure and ground state.", "Learned potentials relaxed some other structures of this formula and put them higher, and DFT didn't calculate them, so one may still be lower.", "A U works against bonds between atoms of Mo or W, and favours moments in their place: in our tests with r²SCAN, it removed the pairs of MoO₂'s measured structure, and took the real La₂Mo₂O₇ from 9 to 67 meV per atom above the hull. Here such atoms have moments and lie near enough to bond, so those moments, the structure and any gap may be false, and the crystal may seem more stable than it is."]}, "run_times": {"this_property": ["HSE06 single point with band energies (12 atoms, 54 k-points, bands at 4 k-points, spin-polarised): 41 s on 16 vCPUs (AMD EPYC).", "PBEsol+U single point, 2 runs (12 atoms, 3×3×3 k-mesh, spin-polarised): 6 to 9 s each on 4 vCPUs.", "PBEsol+U search for the lowest filling of the orbitals (12 atoms, 3×3×3 k-mesh, spin-polarised, light settings): 36 s on 4 vCPUs (Intel Xeon 6975P-C).", "HSE06 single point with band energies (12 atoms, 54 k-points, bands at 4 k-points, spin-polarised): 2.0 min on 16 vCPUs (AMD EPYC).", "Together these used 46 vCPU-minutes."]}}